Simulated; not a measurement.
{"material": "amorphous SiO₂/largely crystalline HfO₂ with an oxide layer of 75% Sm and 25% Al", "family": "dipole layers between amorphous silica and largely crystalline hafnia", "design": {"dopant": "Sm", "codopant": "Al", "share": 25}, "added_cations_1e14_per_cm2": {"Al": 1.81, "Sm": 5.44}, "method": "Learned potentials made this structure. NEP89 quenched the two films, and PET-MAD relaxed them, and then, with every mass set to 25 u, melted the middle of the stack at 5000 K, held it at 3200 K for 4.5 ps, cooled it to 1400 K in 9 ps and then to 100 K, and relaxed it. r²SCAN in our DFT code at 500 eV (PAW, Γ point, dipole correction) then relaxed it for up to 12 steps, towards 0.12 eV/Å. Atoms tagged 0 stayed where the potentials put them, and those tagged 2 moved as one body. The undoped stacks' and crystalline oxides' values were calculated beforehand in our DFT code, with the same PAW files. A threshold shift is the vacuum step of a blank, which is the same stack with a layer of HfO₂, less this stack's. The learned potential is poor for open 4f shells, so it melted Y in place of Sm, and only the DFT relaxation tells the two apart. There Sm is trivalent, with its 4f electrons held in the core, so their levels are left out of the gap.", "check_against_measurements": "This method missed its check: for six elements, differences between mean shifts were 0.32 V off, where 0.25 was allowed and predicting no change gives 0.44. That supports a large change's direction, and not its size. The other quantities are unchecked. Measured with Al alone, in other stacks: +40 mV for each 10¹⁴/cm² (Suarez-Segovia et al., IEEE Electron Device Letters), and +0.12 V for 0.56 nm of its oxide (Zheng et al., IEEE Transactions on Electron Devices, 2022). No measured shift was compared for Sm.", "limits": "There is no silicon channel, gate metal or fixed charge, and the layer was put at the interface by hand. The potentials have no explicit long-range electrostatics. PET-MAD's energies favour large dipoles more than r²SCAN's do, so it probably exaggerates differences between layers. The slab's free faces can set its gap. The melt's height is fixed by an assumed volume for each oxide, which the added thickness mostly repeats.", "note": "This is one small glass. Its step scatters from glass to glass by 0.6 to 1.2 V, depending on the layer, so only the mean of many is a prediction. A state's shares are as our DFT code divides it among the atoms, and another division would give other shares.", "caution": "Some of these results are doubtful; see the notes after them.", "zero_of_the_shifts": "The blank only adds HfO₂ to HfO₂, which should shift nothing, yet its vacuum step lies 0.26 ± 0.05 V from that of the stack with no layer, for an unknown cause. So the zero of these shifts is unsure by about that much, and those from the blank were mostly more negative than the measured ones.", "threshold_shift_of_all_cells_V": {"mean": -0.41, "standard_error": 0.08, "cells": 128, "mean_from_the_stack_with_no_layer": -0.145}, "r2SCAN": {"vacuum_step_hafnia_less_silica_eV": -1.404, "slab_gap_eV": 4.224, "highest_filled_state_shares": {"O": 0.94, "Si": 0.03, "Hf": 0.0, "Sm": 0.03, "Al": 0.0}, "lowest_empty_state_shares": {"O": 0.4, "Si": 0.01, "Hf": 0.57, "Sm": 0.01, "Al": 0.0}, "threshold_shift_V": -0.599, "largest_force_left_eV_per_angstrom": 0.104, "dopants": {"Al": {"effective_coordination_number": 3.97, "oxygen_bond_angstrom": 1.758, "share_of_its_oxygens_on_Si": 0.5, "share_of_its_oxygens_on_Hf": 0.25}, "Sm": {"effective_coordination_number": 5.05, "oxygen_bond_angstrom": 2.309, "share_of_its_oxygens_on_Si": 0.72, "share_of_its_oxygens_on_Hf": 0.32}}, "Si_O_Si_bridges": 37, "oxygens_on_one_Si": 22, "O_O_bonds": 0}, "structure_from_the_learned_potentials": {"cell_angstrom": [10.5, 10.5, 30.0], "elements": "O O Si O Si Si Si O O O O Si O O O O O O O Si O Si O Si O Si Si O O Si O Si O O O O O Si O O Si O Si Si O O Si O O O O Si Si O O O Si O Si O O O O O O O O Si O Si Si O Hf O O Hf O Hf O O Hf O Hf O O O O O Hf Hf O O Hf O O O O Hf O O Hf O O O O O O O Hf Hf O O O O Hf O Hf O Hf Hf O O Hf Hf Hf O O Hf O O Hf O Hf O O O O Hf O Hf O O O O Sm O Sm O O O Al O O O O O Al Sm O O Sm Sm Sm O", "tags": "01110001101101101001010101101101101111000100010111111011000110001001110122111111122221211221121121211211112212212122222112221121222221112211212111111111111111111111", "positions_angstrom": [[1.367, 3.552, 9.324], [4.96, 4.238, 11.675], [6.787, 5.095, 9.942], [8.129, 1.123, 13.653], [2.68, 0.043, 7.528], [1.785, 3.06, 7.827], [7.221, 2.867, 6.212], [3.828, 7.862, 13.492], [9.509, 8.156, 11.559], [1.906, 1.447, 7.76], [3.586, 5.287, 13.782], [3.283, 8.398, 16.45], [5.672, 4.278, 8.916], [2.874, 9.991, 12.491], [4.113, 7.037, 15.829], [3.459, 10.0, 8.874], [1.733, 1.237, 17.431], [0.466, 3.497, 6.902], [2.461, 7.602, 8.854], [3.114, 2.13, 17.77], [6.526, 1.433, 5.811], [10.373, 7.072, 12.512], [8.234, 2.994, 7.564], [7.441, 0.07, 10.671], [9.153, 5.465, 6.834], [4.446, 6.568, 14.261], [7.068, 10.412, 13.561], [6.089, 9.77, 7.045], [6.585, 1.364, 10.877], [2.881, 8.359, 12.318], [8.081, 5.749, 9.153], [10.124, 9.571, 10.947], [1.82, 1.65, 11.243], [5.876, 3.805, 6.425], [8.697, 4.884, 17.07], [0.397, 10.15, 12.238], [6.427, 6.345, 10.906], [1.328, 3.177, 10.909], [10.291, 7.312, 8.148], [7.688, 7.738, 7.623], [4.943, 3.433, 7.736], [9.052, 0.229, 10.688], [8.811, 6.591, 7.955], [9.366, 3.856, 6.682], [3.839, 0.305, 6.381], [2.731, 9.616, 15.526], [5.399, 0.698, 6.777], [4.005, 2.713, 13.376], [2.249, 4.156, 11.812], [8.503, 3.698, 13.336], [3.044, 9.401, 19.209], [3.68, 4.122, 12.628], [9.067, 4.177, 11.883], [5.242, 8.067, 8.835], [7.674, 4.051, 10.978], [6.005, 6.472, 13.976], [3.756, 8.474, 9.406], [8.5, 3.417, 5.293], [6.584, 8.789, 8.212], [1.449, 7.514, 12.312], [9.774, 7.052, 13.989], [1.533, 9.385, 7.232], [3.312, 3.668, 7.525], [7.314, 9.8, 9.261], [3.742, 8.182, 10.972], [0.505, 9.265, 9.625], [5.182, 1.82, 7.968], [1.673, 0.6, 12.463], [10.269, 3.244, 11.365], [7.222, 4.079, 17.001], [1.046, 8.33, 8.411], [7.138, 9.599, 12.06], [8.463, 9.618, 23.173], [4.965, 0.554, 24.7], [5.992, 5.103, 16.848], [1.405, 0.086, 19.438], [1.321, 9.385, 21.092], [5.78, 6.964, 17.595], [8.403, 9.294, 20.892], [4.991, 6.795, 21.106], [10.231, 2.755, 20.618], [10.21, 5.486, 22.891], [1.458, 4.367, 23.177], [3.213, 0.23, 22.888], [3.211, 5.477, 22.882], [4.618, 8.952, 17.248], [10.213, 0.235, 22.88], [7.538, 7.542, 16.724], [1.812, 6.157, 18.33], [6.713, 6.953, 24.273], [1.461, 0.552, 24.701], [6.785, 6.14, 19.17], [4.998, 10.109, 19.088], [1.458, 2.994, 24.651], [1.518, 4.147, 21.094], [2.554, 3.543, 18.44], [4.958, 2.996, 24.655], [8.668, 5.364, 19.276], [3.21, 2.952, 22.695], [3.748, 6.642, 18.712], [6.816, 2.786, 20.478], [8.46, 5.806, 24.707], [4.893, 9.431, 20.99], [10.298, 4.133, 19.186], [0.941, 5.247, 16.746], [10.132, 1.468, 18.939], [10.211, 8.209, 22.694], [6.712, 8.207, 22.69], [6.756, 7.61, 20.692], [10.212, 6.956, 24.279], [4.962, 5.804, 24.696], [6.41, 0.98, 19.625], [10.213, 2.959, 22.693], [7.306, 3.523, 18.597], [3.213, 6.951, 24.27], [3.212, 8.203, 22.686], [10.213, 1.702, 24.275], [6.714, 0.234, 22.883], [6.713, 1.7, 24.278], [3.047, 3.027, 20.573], [8.511, 1.634, 20.829], [8.463, 0.552, 24.701], [1.462, 9.617, 23.172], [3.212, 1.7, 24.279], [10.265, 7.996, 20.478], [4.963, 3.615, 20.897], [8.461, 8.248, 24.646], [3.406, 7.809, 20.588], [4.961, 8.245, 24.644], [8.464, 2.994, 24.649], [4.961, 4.362, 23.176], [6.713, 5.482, 22.885], [8.462, 4.369, 23.178], [1.522, 1.618, 20.722], [9.75, 9.047, 16.026], [8.662, 6.747, 20.803], [1.464, 8.246, 24.645], [4.963, 9.616, 23.172], [3.704, 1.442, 19.153], [8.488, 0.18, 19.32], [1.464, 5.805, 24.702], [8.414, 4.131, 20.985], [6.707, 2.955, 22.698], [10.262, 9.464, 19.055], [0.626, 0.125, 15.705], [6.335, 8.594, 19.004], [3.829, 0.982, 14.669], [1.917, 7.787, 17.129], [4.08, 2.037, 16.534], [7.802, 10.418, 17.485], [8.586, 2.482, 14.686], [10.114, 6.776, 18.628], [9.679, 5.703, 11.868], [1.642, 1.166, 13.965], [5.659, 0.664, 13.624], [1.57, 6.908, 20.268], [7.994, 9.193, 16.27], [7.306, 7.292, 12.558], [9.993, 2.056, 15.618], [7.29, 9.246, 14.622], [6.218, 2.699, 12.464], [9.797, 6.806, 16.263], [0.224, 3.262, 17.28], [7.335, 3.007, 15.802]]}, "structure_after_r2SCAN": {"cell_angstrom": [10.5, 10.5, 30.0], "elements": "O O Si O Si Si Si O O O O Si O O O O O O O Si O Si O Si O Si Si O O Si O Si O O O O O Si O O Si O Si Si O O Si O O O O Si Si O O O Si O Si O O O O O O O O Si O Si Si O Hf O O Hf O Hf O O Hf O Hf O O O O O Hf Hf O O Hf O O O O Hf O O Hf O O O O O O O Hf Hf O O O O Hf O Hf O Hf Hf O O Hf Hf Hf O O Hf O O Hf O Hf O O O O Hf O Hf O O O O Sm O Sm O O O Al O O O O O Al Sm O O Sm Sm Sm O", "tags": "01110001101101101001010101101101101111000100010111111011000110001001110122111111122221211221121121211211112212212122222112221121222221112211212111111111111111111111", "positions_angstrom": [[1.367, 3.552, 9.324], [4.591, 4.277, 11.621], [6.759, 5.128, 9.898], [8.022, 1.061, 13.605], [2.68, 0.043, 7.528], [1.785, 3.06, 7.827], [7.221, 2.867, 6.212], [3.717, 7.803, 13.443], [9.41, 8.085, 11.342], [1.906, 1.447, 7.76], [3.237, 5.27, 13.783], [3.058, 8.367, 16.342], [5.672, 4.278, 8.916], [2.738, 9.924, 12.408], [3.869, 6.969, 15.788], [3.459, 10.0, 8.874], [1.667, 1.204, 17.258], [0.466, 3.497, 6.902], [2.461, 7.602, 8.854], [3.02, 2.097, 17.688], [6.526, 1.433, 5.811], [10.242, 6.997, 12.297], [8.234, 2.994, 7.564], [7.417, 0.134, 10.624], [9.153, 5.465, 6.834], [4.214, 6.469, 14.234], [6.902, 10.429, 13.438], [6.089, 9.77, 7.045], [6.561, 1.428, 10.812], [2.776, 8.296, 12.259], [8.081, 5.749, 9.153], [10.04, 9.542, 10.888], [1.67, 1.536, 11.134], [5.876, 3.805, 6.425], [8.471, 4.831, 16.928], [0.255, 10.05, 12.253], [6.334, 6.325, 10.878], [1.156, 3.067, 10.858], [10.291, 7.312, 8.148], [7.688, 7.738, 7.623], [4.943, 3.433, 7.736], [9.033, 0.257, 10.639], [8.811, 6.591, 7.955], [9.366, 3.856, 6.682], [3.839, 0.305, 6.381], [2.486, 9.493, 15.334], [5.399, 0.698, 6.777], [3.809, 2.737, 13.419], [1.92, 4.031, 11.903], [8.466, 3.71, 13.246], [2.878, 9.38, 19.075], [3.378, 4.095, 12.644], [9.002, 4.118, 11.762], [5.242, 8.067, 8.835], [7.576, 4.063, 10.927], [5.766, 6.249, 13.979], [3.756, 8.474, 9.406], [8.5, 3.417, 5.293], [6.584, 8.789, 8.212], [1.332, 7.464, 12.234], [9.469, 6.998, 13.706], [1.533, 9.385, 7.232], [3.312, 3.668, 7.525], [7.314, 9.8, 9.261], [3.716, 8.146, 10.962], [0.505, 9.265, 9.625], [5.182, 1.82, 7.968], [1.537, 0.526, 12.39], [10.069, 3.066, 11.183], [7.008, 4.006, 16.854], [1.046, 8.33, 8.411], [7.07, 9.636, 11.966], [8.27, 9.561, 23.01], [4.772, 0.497, 24.538], [5.762, 5.016, 16.729], [1.237, 0.053, 19.295], [1.109, 9.358, 20.927], [5.533, 6.863, 17.468], [8.22, 9.253, 20.702], [4.786, 6.734, 20.964], [10.046, 2.724, 20.458], [10.018, 5.429, 22.729], [1.266, 4.31, 23.014], [3.02, 0.173, 22.726], [3.019, 5.421, 22.72], [4.4, 8.996, 17.058], [10.02, 0.178, 22.718], [7.248, 7.48, 16.55], [1.6, 6.145, 18.211], [6.52, 6.897, 24.111], [1.268, 0.495, 24.539], [6.577, 6.064, 19.034], [4.835, 10.07, 18.921], [1.266, 2.938, 24.488], [1.329, 4.107, 20.933], [2.414, 3.51, 18.309], [4.765, 2.939, 24.492], [8.469, 5.325, 19.132], [3.018, 2.895, 22.532], [3.543, 6.628, 18.573], [6.62, 2.738, 20.324], [8.267, 5.749, 24.545], [4.731, 9.367, 20.835], [10.122, 4.134, 19.056], [0.808, 5.268, 16.595], [9.981, 1.439, 18.771], [10.019, 8.152, 22.532], [6.519, 8.15, 22.528], [6.538, 7.546, 20.537], [10.02, 6.899, 24.117], [4.769, 5.748, 24.534], [6.23, 0.927, 19.491], [10.02, 2.902, 22.531], [7.105, 3.435, 18.433], [3.02, 6.894, 24.107], [3.019, 8.147, 22.523], [10.021, 1.646, 24.112], [6.521, 0.178, 22.721], [6.52, 1.644, 24.116], [2.866, 2.992, 20.444], [8.335, 1.59, 20.66], [8.271, 0.496, 24.538], [1.269, 9.561, 23.01], [3.02, 1.644, 24.116], [10.05, 7.968, 20.304], [4.782, 3.58, 20.756], [8.269, 8.191, 24.484], [3.222, 7.774, 20.439], [4.769, 8.189, 24.482], [8.271, 2.937, 24.486], [4.769, 4.306, 23.013], [6.52, 5.425, 22.722], [8.27, 4.313, 23.016], [1.326, 1.586, 20.577], [9.415, 8.973, 15.801], [8.464, 6.704, 20.654], [1.272, 8.189, 24.483], [4.771, 9.56, 23.01], [3.526, 1.403, 19.097], [8.319, 0.155, 19.162], [1.272, 5.748, 24.54], [8.212, 4.08, 20.822], [6.514, 2.899, 22.535], [10.091, 9.44, 18.864], [0.388, 0.031, 15.54], [6.086, 8.495, 18.839], [3.718, 0.908, 14.676], [1.687, 7.812, 17.054], [4.106, 2.016, 16.559], [7.55, 10.353, 17.355], [8.44, 2.473, 14.552], [9.902, 6.753, 18.486], [9.77, 5.564, 11.66], [1.522, 1.159, 13.855], [5.508, 0.699, 13.436], [1.368, 6.893, 20.138], [7.689, 9.132, 16.132], [7.126, 7.316, 12.65], [9.836, 2.038, 15.456], [6.964, 9.215, 14.486], [6.021, 2.811, 12.422], [9.568, 6.733, 16.069], [0.146, 3.219, 17.124], [7.137, 2.979, 15.612]]}, "notes_on_the_results": {"known_limit": "Where our DFT code holds a lanthanide's 4f shell in the core, it uses pslibrary's PAW files with an added f projector. That projector was set by agreement with VASP, so a repeat in VASP isn't wholly independent. "}, "run_times": ["melt and quench of 2 cells with the learned potential PET-MAD, 64 runs (164 atoms): 2,030 to 4,439 s each on 4 vCPUs (AMD EPYC, Intel Xeon).", "r²SCAN relaxation in our DFT code, 128 runs (164 atoms): 111 to 1,265 s each on 16 vCPUs (AMD EPYC, Intel Xeon).", "HSE06 single point in our DFT code, 4 runs (164 atoms): 467 to 897 s each on 16 vCPUs (AMD EPYC, Intel Xeon)."]}